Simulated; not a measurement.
{"material": "amorphous Al₈₃Hf₁₇ oxynitride with 28% N", "nominal_atomic_percent": {"Al": 34.72, "Hf": 7.11, "N": 16.29, "O": 41.88}, "how_its_cells_were_made": "The learned potential PET-MAD-S 1.6 cooled 6 melts of about 98 atoms (starting temperature 3600 to 4000 K) at 80 to 89 K/ps, with its pressure corrected to DFT's, to 45% of their starting temperature, and then to 300 K in a few ps. VASP, in r²SCAN+rVV10 without spin, then relaxed each glass's atoms and volume at 0 K. Springs kept the hot anions from pairing. So fast a quench leaves more disorder than a real glass has, and the composition may really crystallise or unmix.", "cell": "Number 3 of 6. One cell's values scatter about the glass's.", "atoms_in_the_cell": {"Al": 34, "Hf": 7, "N": 16, "O": 41}, "structure": {"method": "A learned potential's quench, last relaxed in r²SCAN+rVV10 by our DFT code.", "cubic_cell_side_angstrom": 10.329, "positions_angstrom": {"Al": [[5.76, 3.83, 6.96], [1.17, 1.93, 9.9], [9.01, 9.8, 2.95], [3.09, 2.0, 7.7], [6.76, 4.99, 3.91], [2.7, 7.25, 6.98], [2.75, 9.58, 8.89], [7.09, 6.52, 6.41], [6.18, 5.38, 8.99], [3.04, 4.51, 8.31], [8.43, 1.21, 0.53], [2.45, 6.99, 9.89], [8.72, 3.12, 2.08], [4.37, 1.57, 5.46], [4.42, 9.8, 3.09], [9.9, 8.24, 5.96], [1.35, 3.29, 2.48], [6.39, 3.57, 0.91], [1.39, 0.61, 2.5], [1.48, 8.4, 3.42], [5.33, 9.09, 5.91], [4.19, 4.02, 3.19], [1.93, 5.96, 4.49], [10.2, 5.47, 6.38], [2.19, 9.77, 5.99], [5.57, 8.25, 8.79], [4.45, 6.95, 4.45], [6.47, 9.53, 1.09], [9.74, 5.58, 3.37], [10.31, 5.01, 0.29], [7.47, 7.9, 3.94], [0.39, 8.29, 0.62], [8.65, 6.96, 8.6], [8.99, 9.87, 9.03]], "Hf": [[4.01, 1.76, 0.58], [8.87, 3.35, 8.66], [5.1, 6.63, 1.54], [6.57, 1.66, 3.37], [6.1, 1.06, 8.57], [1.08, 2.74, 5.61], [8.53, 0.51, 6.06]], "N": [[4.98, 2.16, 7.1], [7.41, 10.28, 9.99], [1.95, 1.89, 1.27], [2.66, 1.2, 5.98], [7.07, 3.54, 2.77], [0.32, 9.38, 2.16], [8.93, 6.74, 6.73], [8.65, 9.2, 4.71], [5.33, 0.53, 1.88], [10.15, 4.29, 2.05], [5.11, 5.56, 3.34], [8.51, 1.2, 2.39], [8.15, 3.0, 0.31], [6.77, 6.94, 8.28], [8.09, 6.19, 3.67], [6.13, 7.62, 5.26]], "O": [[0.86, 6.55, 0.46], [5.06, 8.2, 2.9], [9.94, 0.88, 9.87], [0.95, 1.99, 3.65], [8.02, 1.53, 7.89], [5.15, 0.1, 4.68], [9.07, 5.43, 9.41], [1.98, 8.71, 10.24], [7.23, 1.69, 5.18], [7.59, 8.85, 2.33], [3.63, 8.64, 5.86], [4.75, 4.88, 8.06], [3.54, 6.16, 0.6], [10.02, 3.85, 7.04], [10.22, 1.33, 6.08], [0.44, 3.53, 9.69], [0.93, 9.09, 5.0], [4.74, 2.66, 4.16], [5.69, 2.44, 9.96], [4.6, 3.39, 1.59], [5.92, 9.57, 7.51], [6.23, 5.28, 0.4], [3.11, 3.01, 9.31], [2.39, 3.56, 6.97], [1.98, 0.91, 8.69], [4.29, 0.24, 9.4], [6.54, 4.85, 5.73], [2.86, 7.27, 3.63], [2.46, 4.32, 3.43], [1.09, 6.77, 6.09], [3.83, 7.95, 8.57], [1.82, 8.9, 7.5], [3.43, 6.05, 5.71], [5.69, 8.19, 0.25], [9.41, 8.25, 9.7], [9.21, 9.38, 7.36], [2.69, 9.93, 3.16], [7.09, 4.1, 8.15], [0.56, 6.85, 3.46], [0.36, 4.7, 4.79], [2.2, 6.04, 8.4]]}}, "density": {"method": "The volume that VASP's r²SCAN+rVV10 gave after the learned potential's quench.", "known_error": "It was 4% from the measured density (root mean square) in 45 oxide glasses and dense films.", "g_per_cm3": 4.59}, "thermal_conductivity": {"method": "Calculated by the harmonic theory of Allen and Feldman, in r²SCAN+rVV10 without spin, by our plane-wave PAW DFT code. That relaxed the cell's atoms again at its volume, to 0.003 eV/Å, and found its force constants by perturbation theory, at 500 eV and Γ. They were interpolated to 4×4×4 wavevectors, with the long-ranged forces of the Born charges. A mode's diffusivity sums its couplings to the others by the heat flux, and we gave that sum's delta function a Gaussian's standard deviation of 1.5 meV, which is four spacings of the lower half of the modes. The modes have Bose–Einstein statistics, and the structure is frozen at every temperature. Anharmonicity, the long free paths of sound waves, any electrons' heat and a film's interfaces are left out.", "known_error": "It usually reads low, and it failed its check on films. For about 55 bulk oxide glasses at room temperature, it gave a median 0.8 of the measured value, and 0.65 to 1.1 for eight in ten. About a quarter of those were measured as diffusivities, which we multiplied by our own heat capacities. For 19 oxide and nitride films the median was 0.8 too, but that range was 0.5 to 1.6, and it predicted the changes between one laboratory's films no better than assuming none. In–Zn and In–Ga–Zn oxides read 0.45 to 0.75, and no oxide of Hf or Zr could be checked. Other temperatures are nearly unchecked, and the cold values can be much lower still, as Si₃N₄'s was at 100 K.", "at_300_k_w_per_m_k": 1.14, "along_x_y_and_z_at_300_k_w_per_m_k": [1.2, 1.16, 1.06], "by_temperature_w_per_m_k": {"100 K": 0.416, "150 K": 0.672, "200 K": 0.875, "250 K": 1.03, "300 K": 1.14, "400 K": 1.28, "500 K": 1.37, "600 K": 1.42}}, "dielectric_response": {"method": "Perturbation theory in r²SCAN+rVV10 by our DFT code, on a shifted 2×2×2 mesh, with the ions' part from the harmonic modes at Γ. One soft mode can dominate that part in a cell.", "known_error": "These weren't themselves checked against measurements. In 356 oxide cells both constants were a median 2% above those of a method in VASP, whose static constant erred by about 25% against measured oxides. That one was 1.6 to 1.8 times too high for five of nine films with much La or Zr, and only 0.4 to 0.6 of the four highest measured constants, those of Nb₂O₅, SrTa₂O₆, LaLuO₃ and a bismuth borate.", "electronic_dielectric_constant": 3.61, "static_dielectric_constant": 11.2, "mean_born_charges_e": {"Al": 2.74, "Hf": 4.64, "N": -2.43, "O": -2.12}}, "run_times": ["r²SCAN+rVV10 relaxation, perturbation theory with a field and Allen–Feldman sums in our DFT code (98 atoms): 371 s on 16 vCPUs (AMD EPYC)."]}